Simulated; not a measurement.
{"series": "Wet etching by H₃PO₄, with no further water molecules: Si(OH)₃ bound to SiH₃ through a bridge", "what_changes": "the bridge", "about": "These values are gathered from the members' own records, and the series may have further members that aren't given here. A pair of members is compared in the methods that have both. The methods disagree on it if two put it in opposite orders, each by more than any stated margin, and it's otherwise too close to tell if one is within that margin. Signs are counted likewise. A percentage is null where the mean size is within the margin. Agreement between methods doesn't show that they're right.", "quantities": [{"quantity": "the free-energy barrier at 25 °C, in kJ/mol, as the largest rise from the separate reactants, their complex or an intermediate", "methods_and_checks": ["Each cluster is a free molecule, whose name gives the bond that breaks after a dash, or as atoms 1 and 2 of its SMILES, and one step's rate isn't a film's etch rate. The functionals' values are def2-TZVPD single points by PySCF 2.15.1, in SMD water unless another continuum is named, on B3LYP-D4's structures, which a learned potential proposed, and with B3LYP-D4's vibrations. Any CCSD(T) is Psi4 1.11's DLPNO, with MP2's correction to the basis limit and ωB97M-V's solvation. The separate reactants are the cluster alone, and the etchant with its waters, each at 1 mol/L but for water, which is pure. Every method's barrier is along the path whose top is the lowest found by ωB97M-V, though it may start from a minimum beside that path, and every method's highest free energy is on that same path, which needn't be the lowest by the other methods. These calculations missed their check against measurements. ωB97M-V's barriers are 13 kJ/mol (17%) off on average for molecules in water, and order 49 of 53 clearly different pairs rightly, but its differences are about as far off as the measured ones are large. Against films' etch rates it's 27 kJ/mol (30%) off for Si, Ge and their compounds, and 44 (54%) too low for metals' oxides. It orders only 24 of 35 clear pairs of films rightly, and wrongly makes nitride faster than silica in dilute HF, and Ge slower than Si in H₂O₂."], "members": [{"member": "Si(OH)₃–OSiH₃", "note": "Associative.", "ωB97M-V": 78.6, "PBE0-D3(BJ)": 74.7, "r²SCAN-D4": 72.5, "LC-ωPBE-D3(BJ)": 74.5, "CCSD(T)": 85.0, "ωB97M-V in C-PCM": 76.1}, {"member": "Si(OH)₃–NHSiH₃", "note": "Associative.", "ωB97M-V": 31.1, "PBE0-D3(BJ)": 26.3, "r²SCAN-D4": 24.5, "LC-ωPBE-D3(BJ)": 28.6, "CCSD(T)": 34.8, "ωB97M-V in C-PCM": 34.6}], "agreement": {"margin": 4.0, "all methods": {"on_each_member's_sign": {"agree": 2, "disagree": 0}, "on_each_pair's_order": {"agree": 1, "disagree": 0}}, "PBE0-D3(BJ) against ωB97M-V": {"on_each_member's_sign": {"agree": 2, "disagree": 0}, "on_each_pair's_order": {"agree": 1, "disagree": 0}, "mean_difference": -4.35, "mean_absolute_difference_as_percent_of_the_mean_size": 7.9, "mean_absolute_difference_in_changes_between_members_as_percent_of_their_mean_size": 1.9}, "r²SCAN-D4 against ωB97M-V": {"on_each_member's_sign": {"agree": 2, "disagree": 0}, "on_each_pair's_order": {"agree": 1, "disagree": 0}, "mean_difference": -6.35, "mean_absolute_difference_as_percent_of_the_mean_size": 11.6, "mean_absolute_difference_in_changes_between_members_as_percent_of_their_mean_size": 1.1}, "LC-ωPBE-D3(BJ) against ωB97M-V": {"on_each_member's_sign": {"agree": 2, "disagree": 0}, "on_each_pair's_order": {"agree": 1, "disagree": 0}, "mean_difference": -3.3, "mean_absolute_difference_as_percent_of_the_mean_size": 6.0, "mean_absolute_difference_in_changes_between_members_as_percent_of_their_mean_size": 3.4}, "CCSD(T) against ωB97M-V": {"on_each_member's_sign": {"agree": 2, "disagree": 0}, "on_each_pair's_order": {"agree": 1, "disagree": 0}, "mean_difference": 5.05, "mean_absolute_difference_as_percent_of_the_mean_size": 9.2, "mean_absolute_difference_in_changes_between_members_as_percent_of_their_mean_size": 5.7}, "ωB97M-V in C-PCM against ωB97M-V": {"on_each_member's_sign": {"agree": 2, "disagree": 0}, "on_each_pair's_order": {"agree": 1, "disagree": 0}, "mean_difference": 0.5, "mean_absolute_difference_as_percent_of_the_mean_size": 5.5, "mean_absolute_difference_in_changes_between_members_as_percent_of_their_mean_size": 12.6}}}, {"quantity": "the path's highest free energy above the separate reactants at 25 °C, in kJ/mol", "methods_and_checks": ["Each cluster is a free molecule, whose name gives the bond that breaks after a dash, or as atoms 1 and 2 of its SMILES, and one step's rate isn't a film's etch rate. The functionals' values are def2-TZVPD single points by PySCF 2.15.1, in SMD water unless another continuum is named, on B3LYP-D4's structures, which a learned potential proposed, and with B3LYP-D4's vibrations. Any CCSD(T) is Psi4 1.11's DLPNO, with MP2's correction to the basis limit and ωB97M-V's solvation. The separate reactants are the cluster alone, and the etchant with its waters, each at 1 mol/L but for water, which is pure. Every method's barrier is along the path whose top is the lowest found by ωB97M-V, though it may start from a minimum beside that path, and every method's highest free energy is on that same path, which needn't be the lowest by the other methods. These calculations missed their check against measurements. ωB97M-V's barriers are 13 kJ/mol (17%) off on average for molecules in water, and order 49 of 53 clearly different pairs rightly, but its differences are about as far off as the measured ones are large. Against films' etch rates it's 27 kJ/mol (30%) off for Si, Ge and their compounds, and 44 (54%) too low for metals' oxides. It orders only 24 of 35 clear pairs of films rightly, and wrongly makes nitride faster than silica in dilute HF, and Ge slower than Si in H₂O₂."], "members": [{"member": "Si(OH)₃–OSiH₃", "ωB97M-V": 78.6, "PBE0-D3(BJ)": 74.7, "r²SCAN-D4": 72.5, "LC-ωPBE-D3(BJ)": 74.5, "CCSD(T)": 85.0, "ωB97M-V in C-PCM": 76.1}, {"member": "Si(OH)₃–NHSiH₃", "ωB97M-V": 31.1, "PBE0-D3(BJ)": 26.3, "r²SCAN-D4": 24.5, "LC-ωPBE-D3(BJ)": 28.6, "CCSD(T)": 34.8, "ωB97M-V in C-PCM": 34.6}], "agreement": {"margin": 4.0, "all methods": {"on_each_member's_sign": {"agree": 2, "disagree": 0}, "on_each_pair's_order": {"agree": 1, "disagree": 0}}, "PBE0-D3(BJ) against ωB97M-V": {"on_each_member's_sign": {"agree": 2, "disagree": 0}, "on_each_pair's_order": {"agree": 1, "disagree": 0}, "mean_difference": -4.35, "mean_absolute_difference_as_percent_of_the_mean_size": 7.9, "mean_absolute_difference_in_changes_between_members_as_percent_of_their_mean_size": 1.9}, "r²SCAN-D4 against ωB97M-V": {"on_each_member's_sign": {"agree": 2, "disagree": 0}, "on_each_pair's_order": {"agree": 1, "disagree": 0}, "mean_difference": -6.35, "mean_absolute_difference_as_percent_of_the_mean_size": 11.6, "mean_absolute_difference_in_changes_between_members_as_percent_of_their_mean_size": 1.1}, "LC-ωPBE-D3(BJ) against ωB97M-V": {"on_each_member's_sign": {"agree": 2, "disagree": 0}, "on_each_pair's_order": {"agree": 1, "disagree": 0}, "mean_difference": -3.3, "mean_absolute_difference_as_percent_of_the_mean_size": 6.0, "mean_absolute_difference_in_changes_between_members_as_percent_of_their_mean_size": 3.4}, "CCSD(T) against ωB97M-V": {"on_each_member's_sign": {"agree": 2, "disagree": 0}, "on_each_pair's_order": {"agree": 1, "disagree": 0}, "mean_difference": 5.05, "mean_absolute_difference_as_percent_of_the_mean_size": 9.2, "mean_absolute_difference_in_changes_between_members_as_percent_of_their_mean_size": 5.7}, "ωB97M-V in C-PCM against ωB97M-V": {"on_each_member's_sign": {"agree": 2, "disagree": 0}, "on_each_pair's_order": {"agree": 1, "disagree": 0}, "mean_difference": 0.5, "mean_absolute_difference_as_percent_of_the_mean_size": 5.5, "mean_absolute_difference_in_changes_between_members_as_percent_of_their_mean_size": 12.6}}}, {"quantity": "the free energy of the whole reaction with the neutral reagent, between separate molecules with no explicit water at 25 °C, in kJ/mol", "methods_and_checks": ["Each cluster is a free molecule, whose name gives the bond that breaks after a dash, or as atoms 1 and 2 of its SMILES, and one step's rate isn't a film's etch rate. The functionals' values are def2-TZVPD single points by PySCF 2.15.1, in SMD water unless another continuum is named, on B3LYP-D4's structures, which a learned potential proposed, and with B3LYP-D4's vibrations. Any CCSD(T) is Psi4 1.11's DLPNO, with MP2's correction to the basis limit and ωB97M-V's solvation. The separate reactants are the cluster alone, and the etchant with its waters, each at 1 mol/L but for water, which is pure.", "Against eight measured equilibria, ωB97M-V's net reactions are 28 kJ/mol (109%) too favourable for the four in which HF replaces a borate's OH, and 6 (47%) off on average for the rest."], "members": [{"member": "Si(OH)₃–OSiH₃", "ωB97M-V": 12.1, "PBE0-D3(BJ)": 12.0, "r²SCAN-D4": 12.3, "LC-ωPBE-D3(BJ)": 12.2, "CCSD(T)": 12.9, "ωB97M-V in C-PCM": 11.0}, {"member": "Si(OH)₃–NHSiH₃", "ωB97M-V": -30.0, "PBE0-D3(BJ)": -28.2, "r²SCAN-D4": -32.0, "LC-ωPBE-D3(BJ)": -28.0, "CCSD(T)": -30.6, "ωB97M-V in C-PCM": -35.9}], "agreement": {"margin": 4.0, "all methods": {"on_each_member's_sign": {"agree": 2, "disagree": 0}, "on_each_pair's_order": {"agree": 1, "disagree": 0}}, "PBE0-D3(BJ) against ωB97M-V": {"on_each_member's_sign": {"agree": 2, "disagree": 0}, "on_each_pair's_order": {"agree": 1, "disagree": 0}, "mean_difference": 0.85, "mean_absolute_difference_as_percent_of_the_mean_size": 4.5, "mean_absolute_difference_in_changes_between_members_as_percent_of_their_mean_size": 4.5}, "r²SCAN-D4 against ωB97M-V": {"on_each_member's_sign": {"agree": 2, "disagree": 0}, "on_each_pair's_order": {"agree": 1, "disagree": 0}, "mean_difference": -0.9, "mean_absolute_difference_as_percent_of_the_mean_size": 5.2, "mean_absolute_difference_in_changes_between_members_as_percent_of_their_mean_size": 5.2}, "LC-ωPBE-D3(BJ) against ωB97M-V": {"on_each_member's_sign": {"agree": 2, "disagree": 0}, "on_each_pair's_order": {"agree": 1, "disagree": 0}, "mean_difference": 1.05, "mean_absolute_difference_as_percent_of_the_mean_size": 5.0, "mean_absolute_difference_in_changes_between_members_as_percent_of_their_mean_size": 4.5}, "CCSD(T) against ωB97M-V": {"on_each_member's_sign": {"agree": 2, "disagree": 0}, "on_each_pair's_order": {"agree": 1, "disagree": 0}, "mean_difference": 0.1, "mean_absolute_difference_as_percent_of_the_mean_size": 3.3, "mean_absolute_difference_in_changes_between_members_as_percent_of_their_mean_size": 3.3}, "ωB97M-V in C-PCM against ωB97M-V": {"on_each_member's_sign": {"agree": 2, "disagree": 0}, "on_each_pair's_order": {"agree": 1, "disagree": 0}, "mean_difference": -3.5, "mean_absolute_difference_as_percent_of_the_mean_size": 16.6, "mean_absolute_difference_in_changes_between_members_as_percent_of_their_mean_size": 11.4}}}]}